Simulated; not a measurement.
{"formula": "ZnGeF6", "space_group": "R-3", "property": "dielectric response", "method": {"name": "r²SCAN perturbation theory, at 0 K", "program": "dft", "known_error": "In our tests against measurements, in r²SCAN, electronic permittivities of main-group and closed-shell compounds were typically 4% too high (65 crystals), and static ones under 20 were 4% off (85, mostly measured at room temperature)."}, "notes": ["The indices and the reflectance, at normal incidence, hold well below the gap and above the vibrations, and the polarisability is by Clausius and Mossotti's relation. A single permittivity is a mean over directions, and the single index and the reflectance follow from the mean electronic permittivity. The principal indices are listed lowest first, and the birefringence is their spread.", "Tensors have x along a and y in the plane of a and b, and a Born tensor is that of the atom at its site's listed position, with a row for each direction of the field.", "The listed frequencies are harmonic, at Γ and transverse, with each degenerate set given once. Stability away from Γ wasn't calculated.", "The remaining notes are on the crystal's structure and ground state.", "The gap of a halide in r²SCAN is typically 25 to 35% too narrow, by our tests."], "structure": {"cell": {"a": 4.96, "c": 13.279}, "sites": [["Zn", "3a", 0, 0, 0], ["Ge", "3b", 0, 0, 0.5], ["F", "18f", 0.0226, 0.3869, 0.2451]], "relaxed_in": "r²SCAN", "starting_structure": "a calculated one, made by putting other elements into a structure from the Materials Project or the Crystallography Open Database and relaxing it with the learned potential PET-OMat"}, "values": {"static_permittivity": 5.97, "electronic_permittivity": 2.23, "ionic_permittivity": 3.74, "refractive_index": 1.49, "principal_refractive_indices": [1.49, 1.49, 1.5], "birefringence": 0.01, "reflectance_below_the_gap": 0.039, "electronic_polarisability_Å3_per_formula_unit": 6.55, "static_permittivity_tensor": [[5.7, 0, 0], [0, 5.7, 0], [0, 0, 6.5]], "electronic_permittivity_tensor": [[2.22, 0, 0], [0, 2.22, 0], [0, 0, 2.25]], "born_charges_e": [{"site": "Zn", "mean": 2.41, "tensor": [[2.37, -0.2, 0], [0.2, 2.37, 0], [0, 0, 2.49]]}, {"site": "Ge", "mean": 3.78, "tensor": [[3.75, 0.31, 0], [-0.31, 3.75, 0], [0, 0, 3.84]]}, {"site": "F", "mean": -1.03, "tensor": [[-1.1, -0.3, 0.4], [-0.26, -0.93, 0.29], [0.4, 0.3, -1.05]]}], "infrared_active_frequencies_cm-1": [171, 173, 219, 269, 345, 358, 595, 598], "permittivity_that_each_adds": [0.87, 1.19, 0.34, 0.32, 0.01, 0.43, 0.22, 0.36], "other_optical_frequencies_cm-1": [132, 210, 325, 339, 458, 661], "highest_polar_longitudinal_frequency_cm-1": 690}, "ground_state": {"method": "r²SCAN", "program": "dft", "energy_above_hull_meV_per_atom": 0, "magnetic_order": "none"}, "notes_on_the_results": {"notes": ["Of the 3.74 that the ions add to the mean permittivity, 1.19 comes from the vibration at 173 cm⁻¹ (kinetic energy 49% F and 46% Zn), 0.87 from that at 171 cm⁻¹ (52% Zn and 47% F) and 0.43 from that at 358 cm⁻¹ (49% F, 39% Ge and 12% Zn). The polar vibrations' mean frequency, weighted by what each adds and taken over inverse squares, is 208 cm⁻¹.", "The lowest optical vibration's kinetic energy is 100% F, and the highest one's 100% F.", "The structure's symmetry forbids piezoelectricity."]}, "run_times": {"this_property": ["r²SCAN DFPT Γ-point phonons, permittivity and Born charges with their ground state (8 atoms, 100 k-points, further k-points of its own for the field's response): 7 s on 16 vCPUs (AMD EPYC)."]}}